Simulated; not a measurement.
{"formula": "AgAlP2S6", "space_group": "C2", "property": "lattice thermal conductivity", "of": {"temperature_K": 600}, "method": {"name": "the phonons' Boltzmann equation with three-phonon, four-phonon and isotope scattering, and wave-like tunnelling between branches, on forces from r²SCAN+rVV10", "program": "The DFT code, phono3py 4.13 and FourPhonon 1.3, with our own scripts for the force constants", "known_error": "In our tests near 300 K, some in PBEsol, crystals that were too anharmonic for this method or had imaginary modes came out at 0.3 to 4 times the measured value."}, "notes": ["The crystal is taken as perfectly ordered, and any mixing of its elements on one kind of site, as in a solid solution, would usually lower the conductivity, and greatly if their masses differ widely.", "An element's sites are numbered in the order in which the structure lists them.", "Wavevectors q are in the reciprocal axes of the conventional cell.", "The remaining notes are on the crystal's structure and ground state.", "r²SCAN+rVV10 puts Cu's and Ag's filled d levels too high, so such a compound's gap is typically 0.6 to 1.1 eV too narrow, and can close."], "caution": "Some of these results are doubtful; see the notes after them.", "structure": {"cell": {"a": 6.016, "b": 10.429, "c": 6.762, "beta": 106.75}, "sites": [["Ag", "2a", 0, 0, 0], ["Al", "2a", 0, 0.666, 0], ["P", "4c", 0.0554, 0.3334, 0.1697], ["S", "4c", 0.2134, 0.506, 0.2516], ["S", "4c", 0.2265, 0.6803, 0.7514], ["S", "4c", 0.2549, 0.8131, 0.249]], "relaxed_in": "r²SCAN+rVV10", "starting_structure": "a calculated one, made by putting other elements into a structure from the Materials Project or the Crystallography Open Database and relaxing it with the learned potential PET-OMat"}, "values": {"conductivity_W_per_m_K": null}, "ground_state": {"method": "r²SCAN+rVV10", "program": "dft", "energy_above_hull_meV_per_atom": 0, "magnetic_order": "none"}, "notes_on_the_results": {"notes": ["The conductivity isn't settled, since at 600 K the calculated widths of its phonons are on average 13.2% of their frequencies, and we trust this perturbation theory only up to 8%. The fitted force constants give no imaginary phonon.", "Much of the heat would pass by tunnelling between modes, which this method overestimates in a crystal of weakly bound layers, chains or molecules. The solution itself came to 0.74 W/(m K), as a mean over directions. That and the figures below may be far off, and count as no values. In our tests, crystals that were too anharmonic mostly came out at 0.4 to 0.9 times their measured conductivities, but CuI at 4 times. The force constants were fitted to the forces in 142 randomly displaced supercells, with Born charges found by perturbation theory with r²SCAN.", "By direction, the solution came to 0.97 W/(m K) along a, 0.89 along b and 0.38 along c, and its principal values are 0.34, 0.89 and 0.98. The lowest lies 2° from the normal to a and b. The lowest isn't settled, since much of it is tunnelling between modes, which this method overestimates across weakly bound layers or chains.", "The heat capacity is 1.95 MJ/(m³ K). In displacements as large as classical thermal motion's, the cubic forces are 23% of the harmonic ones. The strongest bonds set that figure, which says little of a loosely held atom. Over all the modes, most of which carry little heat, the phonons' widths are on average 13.2% of their frequencies. Four-phonon collisions make 32% of the scattering of those that carry the heat.", "Half of the heat is carried by phonons below 41 cm⁻¹, and nine tenths below 230, in a spectrum that reaches 590 and whose widest gap runs from 460 to 549. Half is carried by free paths of over 4.2 nm, in modes that hold 0.59% of the heat capacity. Half is carried by phonons that are faster than 2.5 km/s, and half by those that live longer than 1.7 ps. These medians follow whichever modes still carry the heat, so more scattering can raise them.", "By frequency, in steps of 50 cm⁻¹ from zero, the shares of the heat are 57, 13, 17, 1, 2, 1, 2 and 1%, with 4% above 400. By branch, counted from the lowest at each wavevector, the first 6 carry 13, 30, 15, 6, 4 and 14%, and the other 24 together 18%.", "These are the 8 modes with the largest shares of the heat on this mesh of 990 wavevectors, each with its number of equivalent wavevectors, its frequency, speed and lifetime, and their joint share: branch 2 at q = (1/11, 0, −1/9), ×2, 19 cm⁻¹, 3.1 km/s, 33 ps, 5.5%; branch 2 at q = (0, 0, 1/9), ×2, 9 cm⁻¹, 1.7 km/s, 87 ps, 4.4%; branch 2 at q = (1/11, 0, 0), ×2, 18 cm⁻¹, 3.2 km/s, 22 ps, 3.5%; branch 2 at q = (0, 1/5, 0), ×2, 22 cm⁻¹, 3.2 km/s, 8.8 ps, 1.9%; branch 3 at q = (1/11, 0, 0), ×2, 31 cm⁻¹, 5.6 km/s, 3.9 ps, 1.9%; branch 1 at q = (0, 0, 1/9), ×2, 9 cm⁻¹, 1.5 km/s, 50 ps, 1.9%; branch 3 at q = (0, 1/5, 1/9), ×4, 39 cm⁻¹, 5.0 km/s, 2.2 ps, 1.7%; branch 1 at q = (1/11, 0, 0), ×2, 9 cm⁻¹, 2.0 km/s, 26 ps, 1.7%. The modes nearest Γ also stand for the longer waves that the mesh misses, so their shares, and those of the lowest frequencies, depend on the mesh. The four-phonon rates are sampled at random, so the lifetime and share of a mode that is scattered mostly that way can be far off.", "It would be 40% higher without four-phonon scattering, the same with one isotope of each element, and the same by relaxation times, which treat every collision as resisting the flow. Tunnelling between modes gives 42% of it, or 0.31 W/(m K), which is left out of the shares of the heat above. Our own correction for the longest sound waves, which phono3py's mesh samples poorly, gives 8% of the conductivity. In grains of 100 nm, whose walls scatter every phonon, it is 0.67 W/(m K), or 91% as much. That includes 0.31 W/(m K) of tunnelling, which was calculated again with the walls' scattering added to the modes' widths. Of the heat in those grains, tunnelling aside, half is carried below 50 cm⁻¹ and nine tenths below 261, and the lowest three branches carry 50%. Tunnelling isn't calculated again for the mean values without four-phonon scattering and with one isotope of each element, but is held at 0.31 W/(m K).", "By the fitted force constants, the lowest optical mode at Γ is 42 cm⁻¹, moving the atoms mostly along c, with 67% of its kinetic energy on Ag and 21% on S; and the lowest mode of the waves that double the cell, at q = (0, 0, 1/2), is 26 cm⁻¹, moving the atoms mostly along b, with 42% of its kinetic energy on S (14% on S2 and 14% on S3), 38% on Ag and 13% on P. Under 40 cm⁻¹ the fit can be off by tens of cm⁻¹, and can hide a weak instability. A mode can be low because its atoms are heavy, so these shares needn't show which atom is held most loosely.", "At 600 K its phonons are strongly damped. Heat then also shifts their frequencies, which is left out, and can change the value by a third or more.", "A separate calculation of its harmonic spectrum, by frozen waves, found no imaginary mode at its own wavevectors."]}, "run_times": {"this_property": ["Drawing of randomly displaced supercells: 2 s on 4 vCPUs (AMD EPYC).", "r²SCAN+rVV10 single point, 142 runs: from 6 s (30 atoms, 12 k-points) to 17 s (50 atoms, 12 k-points) on 16 vCPUs, summing to 21 min.", "r²SCAN+rVV10 single point, 4 runs (30 atoms): from 13 s to 17 s (both of those: 2×2×2 k-mesh) on 4 vCPUs (AMD EPYC), summing to 61 s.", "r²SCAN DFPT permittivity and Born charges with their ground state (10 atoms, 100 k-points, further k-points of its own for the field's response): 20 s on 16 vCPUs (AMD EPYC).", "phono3py and FourPhonon, phonon Boltzmann transport with three-phonon scattering and randomly sampled four-phonon processes, after a fit of force constants to given forces (10 atoms, 990 three-phonon q-points): 6.7 min on 16 vCPUs (AMD EPYC).", "Together these used 7.5 vCPU-hours."]}}